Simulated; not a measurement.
{"title": "Diffusion of C through Nb₂N, as an interstitial", "series": ["C in conducting nitrides, between the sites", "Light impurities in Nb₂N, between the sites"], "method": "Plane-wave PAW DFT in VASP 6.6.1, in a neutral periodic cell of the ideal crystal, of fixed size, with no spin–orbit coupling. The supercells have no spin, though PBEsol tested the guest's main structures for a moment. The learned potentials PET-OMat-S 1.0 and PET-MAD-S 1.6 proposed structures and shaped the optimiser's steps, and give none of the values. r²SCAN relaxed them with quicker settings: a coarse 2×2×2 k-mesh, a smearing of 0.2 eV, a cutoff of 400 eV, and softer PAW datasets, some with fewer semicore shells. Those also gave the guest's force constants, by central differences with the host held still. Its final energies are single points at 500 eV, with the recommended or harder datasets, on a 5×5×5 mesh in the coarse mesh's density (Harris's energy), extrapolated from a smearing of 0.1 eV to none. For those each structure was given any symmetry that it had within 0.1 Å, and stretched to those datasets' lattice, which was relaxed at 800 eV. r²SCAN+rVV10, PBEsol and RPBE gave single points at those structures on the coarse mesh, stretched to each one's own lattice (for r²SCAN+rVV10 only to first order, by the pressure), and take r²SCAN's correction for the mesh and its force constants. Each relaxed its own gases and elements.", "search": "Between them the potentials found 49 forms and tried 228 paths. r²SCAN's runs on those that could matter numbered 57 for single points, 7 for relaxations and 6 for searches for saddles. Each new saddle that converged was followed down to its ends. Twenty random cases were searched again, harder and from another seed but with the same potentials. They gave no path that was over 0.02 eV (1%) lower. The guest may push out a host atom that stays near, but the crystal has no other defect. In a real film, grain boundaries are often much faster than the lattice.", "definitions": "A migration barrier is the highest saddle of the lowest path found on which the guest can travel without end in those directions, over its lowest form. Directions are on the conventional cell's three axes. The diffusivity is a lone interstitial's, from harmonic transition-state theory for each hop found, summed over the crystal's network of them. It counts only the guest's own vibrations, and leaves out the host's, tunnelling, recrossing, expansion, melting and changes of phase. The theory fails where a barrier is under a few kT, and an error of 0.1 eV is 0.75 decades at 400 °C. The activation energy and D₀ are those of the tangent to ln D against 1/kT. The permeability is the interstitials' steady flux times a film's thickness, with 1 bar of each named gas on one side and no guest on the other. It assumes a dilute solution, surfaces in equilibrium with the gases, and that no compound of the guest forms, so under a reactive gas it's only a coefficient, to be scaled down to the guest's real activity. A relaxation volume is the defect's swelling of the crystal at a fixed shape: the rise in the cell's pressure times its volume, over the bulk modulus for an even scaling of the perfect crystal. A free crystal's can differ much where the crystal is anisotropic or its atoms shift under pressure, and a small one even in sign. The strain energy is roughly what the even swelling would release, and hasn't been taken off.", "known_errors": "The main method was set against measurements of B, C, N or O in compounds: 1 of its activation energies was off by 8% (0.17 eV too high). That had too few cases for a verdict. Any other quantity here is unchecked. In tests, a still finer mesh moved barriers by up to 0.04 eV (3%) in eight cases, harder datasets at 600 eV by up to 0.01 eV (1%) in six, and a self-consistent density by as much in five. The fine mesh's own correction can be 0.2 eV (about 10%), so the path that the coarse one chose may not be quite the lowest. The cell's size wasn't tested. Relaxation volumes come from the coarse mesh, and were up to 12% off for five interstitials, and probably about 20% for copper's vacancy, though one doubtful test gave 50%. A hop that seemed to lie well under the highest had only one single point, which can miss its top.", "doubts": ["Some of these results are doubtful; see the notes after them."], "host": {"name": "Nb₂N", "structure": "ε-Fe₂N type, a hexagonal metal with half its octahedral holes filled", "space_group": "P-31m (162)", "r²SCAN lattice constants, Å": [5.302, 5.302, 4.974], "r²SCAN bulk modulus, under a uniform stretch with no relaxation, GPa": 272, "supercell": "108 sites, about 12 Å or more from their images", "formation energy, eV per atom": {"r²SCAN": -1.06, "r²SCAN+rVV10": -1.11, "PBEsol": -1.08, "RPBE": -0.82}, "r²SCAN mean Bader charges, e": {"Nb": 0.87, "N": -1.75}}, "traps": "In r²SCAN, the N vacancy binds this guest by 2.00 eV. Such traps lower the effective diffusivity, but not the steady permeation by interstitials.", "values": {"migration barrier within the (0 0 1) plane, eV": {"static": {"r²SCAN": 3.09, "r²SCAN+rVV10": 3.11, "PBEsol": 3.18, "RPBE": 2.98}, "with zero-point energies": {"r²SCAN": 3.06, "r²SCAN+rVV10": 3.08, "PBEsol": 3.14, "RPBE": 2.95}}, "migration barrier in all three dimensions, eV": {"static": {"r²SCAN": 3.46, "r²SCAN+rVV10": 3.5, "PBEsol": 3.51, "RPBE": 3.28}, "with zero-point energies": {"r²SCAN": 3.41, "r²SCAN+rVV10": 3.45, "PBEsol": 3.46, "RPBE": 3.23}}, "diffusivity in the fastest direction": {"direction, in r²SCAN at 400 °C": "within the (0 0 1) plane", "log₁₀ D, with D in m²/s": {"100 °C": {"r²SCAN": -48.4, "r²SCAN+rVV10": -48.7, "PBEsol": -49.6, "RPBE": -46.9}, "400 °C": {"r²SCAN": -29.8, "r²SCAN+rVV10": -30.0, "PBEsol": -30.5, "RPBE": -29.1}, "800 °C": {"r²SCAN": -21.3, "r²SCAN+rVV10": -21.4, "PBEsol": -21.7, "RPBE": -20.8}}, "activation energy at 400 °C, eV": {"r²SCAN": 3.07, "r²SCAN+rVV10": 3.1, "PBEsol": 3.16, "RPBE": 2.97}, "log₁₀ D₀ at 400 °C, with D₀ in m²/s": {"r²SCAN": -6.8, "r²SCAN+rVV10": -6.8, "PBEsol": -6.8, "RPBE": -6.8}}, "log₁₀ of the permeability in the fastest direction, in atoms m⁻¹ s⁻¹": {"under CH₄ and H₂": {"100 °C": {"r²SCAN": -19.0, "r²SCAN+rVV10": -17.4, "PBEsol": -21.0, "RPBE": -21.2}, "400 °C": {"r²SCAN": 1.7, "r²SCAN+rVV10": 2.6, "PBEsol": 0.6, "RPBE": 0.5}, "800 °C": {"r²SCAN": 11.6, "r²SCAN+rVV10": 12.1, "PBEsol": 10.9, "RPBE": 10.8}}}}, "the lowest form, in r²SCAN": {"form": "The guest is on a site of N, 0.02 Å from its centre. An atom of N (4.0 Å from the guest) lies off the sites, or shares one.", "guest's nearest atoms' distances, Å": {"Nb": [2.18, 2.18, 2.19, 2.19, 2.19, 2.19]}, "guest's Bader charge, e": -1.88, "guest's Bader volume, Å³": 10.8, "quanta of the guest's vibrations, meV": [76, 78, 80], "relaxation volume, Å³": 4.1, "strain energy of the fixed cell, eV": 0.01, "atoms around the guest (x y z from it, Å)": "Nb 0.87 1.57 1.23; Nb -0.92 -1.53 -1.25; Nb 0.91 -1.52 1.28; Nb -0.87 1.53 -1.30; Nb 1.79 -0.04 -1.27; Nb -1.78 -0.03 1.29; N 2.67 -1.54 0.02; N -2.68 -1.53 0.02; N 0.00 3.09 -0.11"}, "the highest saddle for travel within the (0 0 1) plane, in r²SCAN": {"on a hop in which": "the guest moves 3.08 Å", "form": "The guest lies 1.52 Å from the nearest site, which is one of Nb.", "guest's nearest atoms' distances, Å": {"Nb": [1.95, 1.95, 2.53, 2.53, 2.53, 2.53]}, "guest's Bader charge, e": -1.54, "guest's Bader volume, Å³": 11.3, "quanta of the guest's vibrations across the path, meV": [47, 117], "relaxation volume, Å³": 5.9, "strain energy of the fixed cell, eV": 0.02, "atoms around the guest (x y z from it, Å)": "Nb 0.60 -1.05 1.54; Nb -0.60 1.05 -1.54; Nb -2.12 0.69 1.18; Nb -0.47 -2.18 -1.18; Nb 0.47 2.18 1.18; Nb 2.12 -0.69 -1.18; N 1.37 -2.37 0.01; N -1.37 2.37 -0.01; N 1.34 0.81 -2.56; N -1.34 -0.81 2.56; N 1.37 0.75 2.56; N -1.37 -0.75 -2.56; Nb 2.23 2.33 -1.27; Nb -2.23 -2.33 1.27; Nb -3.14 -0.77 -1.27; Nb 3.14 0.77 1.27"}, "the highest saddle for travel in all three dimensions, in r²SCAN": {"on a hop in which": "the guest moves 2.24 Å", "form": "The guest lies 1.53 Å from the nearest site, which is one of N. Site with no atom of its own within 0.7 Å: N (1.5 Å from the guest). An atom of N (3.8 Å from the guest) lies off the sites, or shares one.", "guest's nearest atoms' distances, Å": {"Nb": [1.95, 1.97, 2.38, 2.51]}, "guest's Bader charge, e": -1.58, "guest's Bader volume, Å³": 11.4, "quanta of the guest's vibrations across the path, meV": [26, 118], "relaxation volume, Å³": 7.4, "strain energy of the fixed cell, eV": 0.03, "atoms around the guest (x y z from it, Å)": "Nb -1.65 1.04 0.14; Nb 1.73 -0.94 -0.07; Nb -1.20 -2.05 0.06; Nb 0.43 0.80 -2.33; Nb 0.46 0.79 2.39; Nb 1.33 2.31 0.05; N 2.33 0.85 -1.23; N -0.44 2.46 1.32; Nb -2.21 -0.67 -2.44; Nb 0.47 -2.27 -2.47; Nb 0.53 -2.26 2.50; Nb -2.22 -0.73 2.55"}, "path": {"about": "These hops can be repeated without end, with any steps between forms that differ by under 0.35 Å, which are taken to have no barrier and aren't listed. Energies here are r²SCAN's with the quicker settings, which can be 0.1 eV or more off, over form A, which is the lowest. A form with no energy wasn't fully relaxed in DFT, and its shape may be a learned potential's. A is in none of these hops, so the barrier includes their forms' height over it, and reaching them from A may cost more.", "forms": {"A": {"energy, eV": 0.0, "form": "The guest is on a site of N, 0.02 Å from its centre. An atom of N (4.0 Å from the guest) lies off the sites, or shares one.", "guest's nearest atoms' distances, Å": {"Nb": [2.18, 2.18, 2.19, 2.19, 2.19, 2.19]}}, "B": {"energy, eV": 0.15, "form": "The guest lies 2.17 Å from the nearest site, which is one of Nb.", "guest's nearest atoms' distances, Å": {"Nb": [2.18, 2.18, 2.18, 2.18, 2.18, 2.18], "N": [2.65, 2.65]}}}, "hops": [{"from": "B", "to": "B", "in which": "the guest moves 3.08 Å", "top, eV": 3.01}]}, "notes_on_the_results": {"doubts": ["This crystal has empty places, and in the lowest interstitial at least one of its atoms has left its own site, which may take a high barrier. The values assume that such an atom stays near, though it may go off altogether and leave the guest with a vacancy. By the quicker settings, the guest in the undisturbed crystal lies about 0.1 eV higher, and would have a higher solution energy, a stronger binding to vacancies and perhaps a lower barrier, by up to that much."]}, "run_times": ["a perfect crystal, relaxed in r²SCAN in VASP, 4 runs (1 to 9 atoms): 56 to 1,319 s each on 32 vCPUs (AMD EPYC, Intel Xeon).", "a perfect crystal, relaxed in PBEsol in VASP, 3 runs (1 to 9 atoms): 43 to 867 s each on 32 vCPUs (AMD EPYC).", "a perfect crystal, relaxed in RPBE in VASP, 3 runs (1 to 9 atoms): 35 to 990 s each on 32 vCPUs (AMD EPYC, Intel Xeon).", "a perfect crystal, relaxed in r²SCAN+rVV10 in VASP, 3 runs (1 to 9 atoms): 68 to 2,214 s each on 32 vCPUs (AMD EPYC, Intel Xeon).", "a reference gas, relaxed in r²SCAN in VASP, with its vibrations, 3 runs (2 to 5 atoms): 197 to 443 s each on 16 vCPUs (AMD EPYC).", "a reference gas, relaxed in PBEsol in VASP, with its vibrations, 3 runs (2 to 5 atoms): 131 to 223 s each on 16 vCPUs (AMD EPYC).", "a reference gas, relaxed in RPBE in VASP, with its vibrations, 3 runs (2 to 5 atoms): 90 to 269 s each on 16 vCPUs (AMD EPYC, Intel Xeon).", "a reference gas, relaxed in r²SCAN+rVV10 in VASP, with its vibrations, 3 runs (2 to 5 atoms): 550 to 2,214 s each on 16 vCPUs (AMD EPYC).", "single points in r²SCAN and r²SCAN+rVV10 in VASP, with Bader charges by critic2, and r²SCAN's levels on the fine mesh, 10 runs (108 to 109 atoms): 4,376 to 14,915 s each on 32 vCPUs (AMD EPYC, Intel Xeon).", "a PBEsol single point in VASP, on the coarse mesh, 10 runs (108 to 109 atoms): 798 to 2,007 s each on 16 vCPUs (AMD EPYC, Intel Xeon).", "a RPBE single point in VASP, on the coarse mesh, 10 runs (108 to 109 atoms): 891 to 2,496 s each on 16 vCPUs (AMD EPYC, Intel Xeon).", "a search for forms and paths with the learned potential PET-OMat-S 1.0, which only proposes structures (109 atoms): 993 s on 8 vCPUs (Intel Xeon).", "a search for forms and paths with the learned potential PET-MAD-S 1.6, which only proposes structures (109 atoms): 1,707 s on 8 vCPUs (Intel Xeon).", "the choice of the next runs, with any further paths from the learned potential PET-OMat-S 1.0, 10 runs: 2 to 663 s each on 4 vCPUs (AMD EPYC, Intel Xeon).", "a r²SCAN single point in VASP, to screen a proposed structure, 57 runs (109 atoms): 644 to 1,797 s each on 16 vCPUs (AMD EPYC, Intel Xeon).", "a r²SCAN relaxation in VASP, with the guest's force constants, 7 runs (109 atoms): 2,022 to 3,751 s each on 32 vCPUs (AMD EPYC, Intel Xeon).", "a r²SCAN search for a saddle in VASP, with the guest's force constants and a descent to its ends, 6 runs (109 atoms): 4,648 to 12,254 s each on 32 vCPUs (AMD EPYC, Intel Xeon).", "PBEsol single points in VASP, with and without spin, 2 runs (109 atoms): 2,132 to 2,961 s each on 16 vCPUs (AMD EPYC)."]}